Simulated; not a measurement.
{"reaction": "[WO₄]²⁻ + C₃H₄O₄ ⇌ [WO₂(C₃H₂O₄)(OH)₂]²⁻", "what": "Exchange of hydroxide, oxide or water for C₃H₄O₄, to give W(VI) with 1 × malonate, at a net charge of −2", "ligand": {"name": "malonate", "as_a_neutral_molecule": "C₃H₄O₄", "SMILES_without_its_movable_protons,_and_with_its_donors_numbered": "[O-:1]C(=[O:2])CC([O-:3])=[O:4]"}, "about": "An equilibrium in water at 25 °C and infinite dilution, of the sort that decides what wet etches, cleans and polishes dissolve and keep in solution. A complex here has one central atom, and is given in its lowest form found, with whatever number of bound waters that has. Ions and ligands are crossed to fill series, so many of these species would really precipitate, polymerise or react further, or form too slowly to be seen, and none of that is considered.", "series": ["Exchange of hydroxide, oxide or water for C₃H₄O₄, to give M(VI) with 1 × malonate, at a net charge of −2", "Exchange of hydroxide, oxide or water for L, with a charge of 0, to give W(VI) with 1 × L, at a net charge of −2", "Exchange of hydroxide, oxide or water for C₃H₄O₄, to give W(VI) with n × malonate, at a net charge of −2", "Exchange of hydroxide, oxide or water for C₃H₄O₄, to give W(VI) with 1 × malonate, at a net charge of q"], "method": {"solvent": "There are two models of the water, both inside a continuum. The fuller one gives each solute 12 explicit outer waters, beyond any that are bound to its centre. The other has no outer waters. The continuum has no hydrogen bonds, and hydrates small or highly charged ions too weakly, so without outer waters a reaction that neutralises charge is often too favourable by many powers of ten.", "structures": "The learned potential OrbMol-v2, with a cheap continuum and corrections from DFT, searched the number of bound waters, the donors, the protons' places, the shape and the conformation. The lowest forms were then relaxed in B3LYP-D4 by PySCF, in C-PCM water with SMD's radii, with def2-SVP on H to F, def2-TZVP on heavier atoms (less the main groups' f functions), and diffuse functions on N, chalcogens and halogens. They were ranked by their free energy in ωB97M-V, the main method, less 8 kJ/mol for each bound water, which is our estimate of its gain from outer waters. The lowest was given outer waters, as were any close second and any likely form with one or two more bound waters, which may last only among outer ones. The lowest of those was then taken, by that method and the potential's vibrations, or by DFT's own where those were in doubt. It's used in every method. The model with no outer waters uses the form from which that cluster was begun, which needn't be its own lowest. Except under its clusters, a species is described below as it is with no outer waters.", "outer_waters": "The learned potential searched about 250 arrangements of the outer waters on that form, and B3LYP-D4 relaxed the whole of the likeliest cluster in which the solute keeps its protons and ligands. Its vibrations are from one-sided differences of DFT's forces, less the potential's estimate of their anharmonic error. A solute X has the chemical potential of X(H₂O)₁₂, less that of (H₂O)₁₂ at a twelfth of the liquid's concentration. One minimum so stands for the liquid's many arrangements. Bound waters may come off as it relaxes, which leaves more than 12 outer ones, and those further ones are subtracted at water's own chemical potential. The solute's conformation isn't searched again among the waters, so it may keep an inner hydrogen bond that they would really open. A free ligand, or an ion with only water's ligands, usually has the mean of two or three independent searches. Any CCSD(T) value with outer waters is ωB97M-V's, plus what CCSD(T) changes in the reaction without them, in which each proton is for this counted as H₃O⁺ less H₂O. There is none if a species has another form among the waters.", "free_energies": "All methods share the terms for nuclear motion: a rigid rotor with B3LYP-D4's unscaled harmonic vibrations, from differences of its forces, with Grimme's free-rotor entropy for modes under about 100 cm⁻¹. Small imaginary wavenumbers, which waters' nearly free turns often give, count as real. The terms include the spin's multiplicity and the symmetry number, which for a complex and its clusters is that of its donors on the nearest ideal polyhedron, halved if it's chiral and its ligand isn't. A linear complex has the whole molecule's, if that is larger. Other forms, conformers and orbital degeneracy aren't counted. Solutes are at 1 mol/L, and water is the pure liquid.", "stand_ins": "So it searched again, with a closed-shell element standing in for the centre, for the forms and outer waters of [WO₄]²⁻, and for the forms and outer waters of [WO₂(C₃H₂O₄)(OH)₂]²⁻. DFT relaxed both results with the real element, and the second was taken if it was clearly lower or a new form.", "open_forms": "Where one of the free ligand's lowest forms was closed by a hydrogen bond from an acidic OH, its open conformers were searched too, and the lowest was also given outer waters, unless it lay far higher.", "energies": "Final energies are single points by PySCF, in the def2-TZVPD basis with density fitting, in SMD's continuum of water at 25 °C, with SMD18's radii for Br and I and at least 2 Å for each metal. Elements past Kr have def2's scalar-relativistic core potentials, and there is no other relativity, no spin–orbit coupling and no counterpoise correction. The second continuum is C-PCM, with 1.2 times the van der Waals radii (1.32 Å for H, and at least 2.4 Å for metals) and no surface tensions. The values in a vacuum are on the same structures. There most ions with two or more negative charges don't bind their last electrons, which only the basis holds in. CCSD(T) is a composite estimate of its basis limit in a vacuum, with ωB97M-V's solvation energy added: Hartree–Fock in quadruple zeta, MP2's correlation extrapolated from triple and quadruple zeta (both by PySCF), and Psi4's DLPNO-CCSD(T) less its local MP2 in triple zeta, with its normal cut-offs, but for a tight one on pairs and looser ones on triples. The bases are jun-cc-pV(n+d)Z for H, B to F and Al to Cl, cc-pwCVnZ for the d block, and aug-cc-pwCVnZ less its highest diffuse shell for the heavier p block, with core potentials from Cu on. The d block's outer cores and the heavier p block's d shells are correlated, and other cores are frozen. On 14 small reactions of ours, the local approximation was 0.014 eV (0.6% of their mean size) from canonical CCSD(T) on average, and at most 0.04 eV (3%), and bound every complex a little too weakly. The local approximation can err more for a metal's oxo ions than for other species. On seven such reactions it was within 0.04 eV of canonical CCSD(T) for four, and off by 1.0, 2.2 and 2.3 powers of ten for the rest, the last being for HMnO₄'s pKa with no outer waters, which it puts at −2.0 against the canonical −4.3 (about 50% off).", "water": "With outer waters, a water molecule's chemical potential is the step from (H₂O)₁₂ to (H₂O)₁₃, by the means of about 16 searches of each. Without them, it's that of one molecule in the continuum, at 55.34 mol/L.", "properties": "Charges, spins and Wiberg's bond orders are of ωB97M-V's orbitals in SMD, in intrinsic atomic orbitals that are built on the free atoms' Hartree–Fock orbitals. The frontier levels are that calculation's too, where the lowest empty one is often a diffuse state, and the dipole is about the centre of mass.", "tests": "Of 464 species that were searched again with twice the starts, 13 came out over 14 kJ/mol lower with outer waters, which is 2.5 powers of ten in a constant, and 13 as much higher. The largest fall was 25 kJ/mol. Of 925 searches of outer waters on ions that had several, 1 ended over 25 kJ/mol above their middle one, or the lower of two. Such a stray is left out, but wouldn't be noticed in a complex with a ligand, which nearly always has only one. In 189 reactions with no outer waters, ωB97M-V/def2-QZVPPD was 2.9 kJ/mol from the main method on average (4.2% of their free energies' mean size). In 189 reactions with no outer waters, ωB97M-V by Psi4 was 0.9 kJ/mol from the main method on average (1.3% of their free energies' mean size).", "runs": "The runs below include those on rival forms, whose warnings needn't apply to the forms that are used."}, "results": [{"model": "with 12 outer waters", "equation": "[WO₄]²⁻ + C₃H₄O₄ ⇌ [WO₂(C₃H₂O₄)(OH)₂]²⁻", "known_error": "We found too few measured constants of this sort to check it. As a rough guide, this is the check of our binding constants. Against 553 binding constants that were measured, or follow from measured constants, ωB97M-V's values with 12 outer waters were 2.5 powers of ten off on average (50% of their mean size), with a mean error of +1.8.", "scatter": "Independent searches of one solute's outer waters scatter by about 6 kJ/mol, which here is a standard deviation of about 1.3 in the value.", "log₁₀ K of exchange": {"ωB97M-V": 7.4, "PBE0-D3(BJ)": 4.1, "r²SCAN-D4": 6.2, "CCSD(T)": 5.7}, "agreement": "The 4 methods agree in sign, and span 3.3, or 45% of ωB97M-V's value. They share the structures and the model of the water, whose errors aren't in that spread."}, {"model": "with no outer waters", "equation": "[WO₄]²⁻ + C₃H₄O₄ ⇌ [WO₂(C₃H₂O₄)(OH)₂]²⁻", "known_error": "We found too few measured constants of this sort to check it. As a rough guide, this is the check of our binding constants. Against 553 binding constants that were measured, or follow from measured constants, ωB97M-V's values with no outer waters were 9.3 powers of ten off on average (185% of their mean size), with a mean error of +9.3.", "log₁₀ K of exchange": {"ωB97M-V": 8.7, "PBE0-D3(BJ)": 7.3, "r²SCAN-D4": 9.2, "LC-ωPBE-D3(BJ)": 9.0, "CCSD(T)": 7.1}, "agreement": "The 5 methods agree in sign, and span 2.1, or 24% of ωB97M-V's value. They share the structures and the model of the water, whose errors aren't in that spread.", "in_another_continuum": {"ωB97M-V in C-PCM": 12.8}}], "free_energy's_parts_kJ_per_mol": {"ωB97M-V energy in a vacuum": -295.7, "ωB97M-V SMD solvation": 199.8, "B3LYP-D4 nuclear motion, with spin and symmetry": 46.0, "total with no outer waters": -49.9, "ωB97M-V change to the model with outer waters": 7.6, "total with 12 outer waters": -42.3}, "species": [{"species": "[WO₄]²⁻", "spin": "singlet", "coordination_number": 4, "shape": "tetrahedral", "bonds_to_the_centre": [{"donor": "O", "B3LYP-D4_lengths_Å": [1.795, 1.795, 1.795, 1.795], "ωB97M-V_bond_orders": [1.31, 1.31, 1.31, 1.31]}], "ωB97M-V_charges_e": {"W": 1.99, "O, on average": -1.0}, "ωB97M-V_levels_eV": {"highest filled": -9.658, "lowest empty": 1.085}, "ωB97M-V_dipole_D": 0.0, "ωB97M-V_SMD_solvation_energy_kJ_per_mol": -933.3, "CCSD_T1_diagnostic": 0.0237, "B3LYP-D4_zero_point_energy_kJ_per_mol": 28.0, "B3LYP-D4_symmetric_stretch_of_the_bonds_to_the_centre_cm⁻¹": 911, "symmetry_number": 12, "searched": {"relaxations by the learned potential": 528, "constitutions ranked by DFT": 23, "forms that DFT began to relax": 11}, "its_clusters_with_outer_waters": [{"hydrogen_bonds_given_to_the_outer_waters": 0, "hydrogen_bonds_taken_from_them": 8, "ωB97M-V_charge_on_them_e": -0.57, "B3LYP-D4_bonds_to_the_centre_Å": {"O": [1.791, 1.792, 1.795, 1.796]}, "ωB97M-V_chemical_potential_less_that_with_no_outer_waters_kJ_per_mol": -34.4}, {"hydrogen_bonds_given_to_the_outer_waters": 0, "hydrogen_bonds_taken_from_them": 8, "ωB97M-V_charge_on_them_e": -0.56, "B3LYP-D4_bonds_to_the_centre_Å": {"O": [1.782, 1.79, 1.794, 1.812]}, "ωB97M-V_chemical_potential_less_that_with_no_outer_waters_kJ_per_mol": -26.1}, {"hydrogen_bonds_given_to_the_outer_waters": 0, "hydrogen_bonds_taken_from_them": 9, "ωB97M-V_charge_on_them_e": -0.61, "B3LYP-D4_bonds_to_the_centre_Å": {"O": [1.78, 1.789, 1.802, 1.805]}, "ωB97M-V_chemical_potential_less_that_with_no_outer_waters_kJ_per_mol": -30.8}]}, {"species": "C₃H₄O₄", "spin": "singlet", "the_ligands'_movable_protons_are_on": {"carboxyl O": 2}, "most_positive_proton": {"on": "O", "ωB97M-V_charge_e": 0.434, "B3LYP-D4_bond_length_Å": 0.977}, "ωB97M-V_most_negative_donor's_charge_e": -0.59, "ωB97M-V_levels_eV": {"highest filled": -10.992, "lowest empty": 0.852}, "ωB97M-V_dipole_D": 4.01, "ωB97M-V_SMD_solvation_energy_kJ_per_mol": -56.5, "CCSD_T1_diagnostic": 0.0157, "B3LYP-D4_zero_point_energy_kJ_per_mol": 200.4, "symmetry_number": 1, "searched": {"relaxations by the learned potential": 352, "constitutions ranked by DFT": 2, "forms that DFT began to relax": 8}, "other_forms": [{"form": "C₃H₄O₄", "spin": "singlet", "the_ligands'_movable_protons_are_on": {"carboxyl O": 2}, "conformation": "closed by a hydrogen bond from an acidic OH to another of its oxygens", "free_energy_above_it_with_no_outer_waters_kJ_per_mol": {"ωB97M-V": -3.6, "PBE0-D3(BJ)": -7.9, "r²SCAN-D4": -8.0, "LC-ωPBE-D3(BJ)": -5.3}}], "forms_compared_with_outer_waters": {"about": "Each is from its own search, and as DFT left it. Their free energies are by ωB97M-V and the learned potential's vibrations, and are unsure by about 10 kJ/mol. ", "forms": [{"form": "C₃H₄O₄", "spin": "singlet", "the_ligands'_movable_protons_are_on": {"carboxyl O": 2}, "free_energy_kJ_per_mol": 0}, {"form": "C₃H₄O₄", "spin": "singlet", "the_ligands'_movable_protons_are_on": {"carboxyl O": 2}, "conformation": "closed by a hydrogen bond from an acidic OH to another of its oxygens", "free_energy_kJ_per_mol": 7}]}, "its_clusters_with_outer_waters": [{"hydrogen_bonds_given_to_the_outer_waters": 2, "hydrogen_bonds_taken_from_them": 4, "ωB97M-V_charge_on_them_e": 0.11, "ωB97M-V_chemical_potential_less_that_with_no_outer_waters_kJ_per_mol": 4.6}, {"hydrogen_bonds_given_to_the_outer_waters": 2, "hydrogen_bonds_taken_from_them": 5, "ωB97M-V_charge_on_them_e": 0.05, "ωB97M-V_chemical_potential_less_that_with_no_outer_waters_kJ_per_mol": -3.6}, {"hydrogen_bonds_given_to_the_outer_waters": 2, "hydrogen_bonds_taken_from_them": 3, "ωB97M-V_charge_on_them_e": 0.13, "ωB97M-V_chemical_potential_less_that_with_no_outer_waters_kJ_per_mol": 4.9}]}, {"species": "[WO₂(C₃H₂O₄)(OH)₂]²⁻", "spin": "singlet", "coordination_number": 6, "shape": "distorted octahedral", "opposite_each_other": ["O and carboxyl O of C₃H₂O₄", "O and carboxyl O of C₃H₂O₄", "OH and OH"], "bonds_to_the_centre": [{"donor": "carboxyl O of C₃H₂O₄", "B3LYP-D4_lengths_Å": [2.206, 2.21], "ωB97M-V_bond_orders": [0.31, 0.3]}, {"donor": "O", "B3LYP-D4_lengths_Å": [1.749, 1.75], "ωB97M-V_bond_orders": [1.59, 1.59]}, {"donor": "OH", "B3LYP-D4_lengths_Å": [1.97, 1.972], "ωB97M-V_bond_orders": [0.7, 0.7]}], "ωB97M-V_charges_e": {"W": 2.04, "C₃H₂O₄": -1.53, "O, on average": -0.77, "OH, on average": -0.48}, "most_positive_proton": {"on": "O", "ωB97M-V_charge_e": 0.395, "B3LYP-D4_bond_length_Å": 0.969}, "ωB97M-V_levels_eV": {"highest filled": -9.78, "lowest empty": 0.896}, "ωB97M-V_dipole_D": 3.25, "ωB97M-V_SMD_solvation_energy_kJ_per_mol": -790.0, "CCSD_T1_diagnostic": 0.021, "B3LYP-D4_zero_point_energy_kJ_per_mol": 228.3, "symmetry_number": 2, "searched": {"relaxations by the learned potential": 440, "constitutions ranked by DFT": 60, "forms that DFT began to relax": 18}, "other_forms": [{"form": "[WO₃(C₃H₂O₄)]²⁻", "spin": "singlet", "shape": "trigonal bipyramidal", "donors": {"carboxyl O of C₃H₂O₄": 2, "O": 3}, "free_energy_above_it_with_no_outer_waters_kJ_per_mol": {"ωB97M-V": 16.2, "PBE0-D3(BJ)": 7.5, "r²SCAN-D4": 14.0, "LC-ωPBE-D3(BJ)": 15.3}}], "B3LYP-D4_harmonic_wavenumbers_cm⁻¹": "49 72 100 121 172 182 199 215 236 244 270 297 304 317 348 411 418 453 540 559 578 652 714 737 779 810 858 924 965 973 981 1168 1292 1352 1398 1431 1605 1628 3051 3159 3798 3809", "B3LYP-D4_atoms_Å": "W 0.000 0.000 0.000; O 1.805 0.947 0.844; C 3.068 0.876 0.614; O 3.915 1.393 1.362; C 3.527 0.163 -0.652; C 2.882 -1.190 -0.928; O 1.610 -1.295 -0.785; O 3.594 -2.133 -1.311; H 3.250 0.817 -1.497; H 4.618 0.060 -0.646; O -0.986 1.096 0.942; O 0.265 -1.238 1.512; O 0.472 1.168 -1.515; O -1.151 -0.912 -0.951; H 0.880 -1.965 1.331; H 1.116 1.867 -1.330", "its_clusters_with_outer_waters": [{"hydrogen_bonds_given_to_the_outer_waters": 2, "hydrogen_bonds_taken_from_them": 8, "ωB97M-V_charge_on_them_e": -0.34, "B3LYP-D4_bonds_to_the_centre_Å": {"carboxyl O of C₃H₂O₄": [2.176, 2.176], "O": [1.758, 1.774], "OH": [1.933, 1.957]}, "ωB97M-V_chemical_potential_less_that_with_no_outer_waters_kJ_per_mol": -20.9}], "the_first_cluster's_B3LYP-D4_atoms_Å": "W 0.000 0.000 0.000; O 1.592 0.996 1.099; C 2.842 1.191 0.917; O 3.520 1.904 1.685; C 3.520 0.565 -0.292; C 3.033 -0.816 -0.701; O 1.772 -1.036 -0.721; O 3.861 -1.683 -1.040; H 3.299 1.235 -1.142; H 4.606 0.557 -0.147; O -1.188 0.944 0.888; O 0.225 -1.302 1.444; O 0.464 1.306 -1.347; O -0.958 -1.010 -1.099; H 0.694 -2.159 1.271; H 0.783 2.204 -1.076; O 2.392 -4.059 -1.322; H 2.936 -3.237 -1.288; H 1.557 -3.786 -1.769; O 2.480 -4.320 3.507; H 2.029 -4.179 2.639; H 2.811 -5.229 3.467; O 1.154 3.823 -0.545; H 0.624 3.795 0.294; H 2.077 3.851 -0.253; O -0.349 3.531 1.728; H -0.675 2.628 1.527; H 0.381 3.402 2.379; O 1.830 3.198 3.422; H 2.249 4.041 3.653; H 2.477 2.742 2.824; O -1.385 -4.719 0.921; H -1.969 -3.947 0.700; H -1.735 -5.075 1.751; O 1.188 -3.806 1.149; H 1.648 -3.961 0.287; H 0.284 -4.196 1.055; O -0.090 -3.304 -2.392; H -0.386 -2.480 -1.939; H -0.731 -3.977 -2.117; O -2.907 -2.594 0.134; H -3.131 -1.951 0.848; H -2.236 -2.104 -0.388; O -3.277 -0.603 2.066; H -2.675 0.032 1.623; H -2.690 -1.025 2.736; O -1.282 -1.754 3.626; H -1.374 -2.717 3.670; H -0.687 -1.593 2.846; O -3.296 0.138 -2.144; H -2.470 -0.252 -1.785; H -3.998 -0.413 -1.770"}], "run_times": ["a search by a learned potential (OrbMol-v2, with a cheap continuum), with single points by B3LYP-D4 in C-PCM water in PySCF, 3 runs (3 to 14 atoms): 18 to 197 s each on 8 vCPUs (AMD EPYC).", "relaxation of the likeliest forms by B3LYP-D4 in C-PCM water, in PySCF, 7 runs (3 to 11 atoms): 17 to 144 s each on 4 vCPUs (AMD EPYC).", "a search by a learned potential (OrbMol-v2, with a cheap continuum), with single points and forces by B3LYP-D4 in C-PCM water in PySCF, 2 runs (11 to 14 atoms): 142 to 156 s each on 8 vCPUs (AMD EPYC).", "a search by a learned potential (OrbMol-v2, with a cheap continuum and a closed-shell stand-in for the centre), with single points by B3LYP-D4 in C-PCM water in PySCF (14 atoms): 41 s on 8 vCPUs (AMD EPYC).", "a search by a learned potential (OrbMol-v2, with a cheap continuum and a closed-shell stand-in for the centre), with single points and forces by B3LYP-D4 in C-PCM water in PySCF (14 atoms): 165 s on 8 vCPUs (AMD EPYC).", "vibrations by B3LYP-D4 in C-PCM water, in PySCF, 4 runs (3 to 11 atoms): 5 to 209 s each on 4 vCPUs (AMD EPYC).", "def2-TZVPD single points in PySCF, in four functionals in SMD water, and in ωB97M-V also in C-PCM and a vacuum, 12 runs (3 to 19 atoms): 11 to 1,282 s each on 4 vCPUs (AMD EPYC, Intel Xeon).", "a search for forms with more bound waters by a learned potential (OrbMol-v2, with a cheap continuum), with single points by B3LYP-D4 in C-PCM water in PySCF, 2 runs (11 to 19 atoms): 37 to 64 s each on 8 vCPUs (AMD EPYC, Intel Xeon).", "a search of outer waters by a learned potential (OrbMol-v2, with a cheap continuum), 10 runs (41 to 52 atoms): 595 to 1,298 s each on 32 vCPUs (AMD EPYC, Intel Xeon).", "relaxation with outer waters by B3LYP-D4 in C-PCM water, in PySCF, 14 runs (41 to 52 atoms): 398 to 1,491 s each on 16 vCPUs (AMD EPYC, Intel Xeon).", "a search of outer waters by a learned potential (OrbMol-v2, with a cheap continuum), with a closed-shell stand-in for the centre, 4 runs (41 to 52 atoms): 392 to 1,345 s each on 32 vCPUs (AMD EPYC, Intel Xeon).", "vibrations with outer waters by B3LYP-D4 in C-PCM water, in PySCF, 8 runs (41 to 52 atoms): 1,348 to 3,213 s each on 32 vCPUs (AMD EPYC).", "def2-TZVPD single points in PySCF, in three functionals in SMD water, 9 runs (41 to 47 atoms): 569 to 1,094 s each on 16 vCPUs (AMD EPYC, Intel Xeon).", "a search by a learned potential (OrbMol-v2, with a cheap continuum), with single points and forces by B3LYP-D4 in C-PCM water in PySCF (22 atoms): 557 s on 16 vCPUs (AMD EPYC).", "relaxation of the likeliest forms by B3LYP-D4 in C-PCM water, in PySCF, 2 runs (16 to 19 atoms): 581 to 657 s each on 8 vCPUs (AMD EPYC).", "a search by a learned potential (OrbMol-v2, with a cheap continuum and a closed-shell stand-in for the centre), with single points and forces by B3LYP-D4 in C-PCM water in PySCF (22 atoms): 688 s on 16 vCPUs (AMD EPYC).", "vibrations by B3LYP-D4 in C-PCM water, in PySCF, 2 runs (13 to 16 atoms): 243 to 281 s each on 16 vCPUs (AMD EPYC).", "def2-TZVPD single points in PySCF, in three functionals in SMD water (52 atoms): 873 s on 32 vCPUs (AMD EPYC)."]}